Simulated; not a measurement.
{"formula": "YbZn2As2", "space_group": "P-3m1", "property": "orbital make-up of the electronic states", "method": {"name": "r²SCAN, with Löwdin's projections of the states", "program": "our DFT code", "known_error": "In our tests on 61 crystals, our DFT code and VASP agreed within 0.05 eV on a centre and 1 point on a share nine times in ten, but another choice of orbitals often changes a share by 10 to 60% of itself, and typically moves a centre by 0.1 eV, or by 0.3 for an early metal's d and 0.7 for a metal's p."}, "notes": ["Our DFT code projects the states on free atoms' orbitals, made orthogonal by Löwdin's method, and our own script averages over energy, so counts and shares are approximate.", "A shell's centre is the mean energy of the middle 80% of its filled states, over all its element's atoms, and its marks are the means around their 10% and 90% points. Its count includes its share of the bonds, so a formally empty shell has one too.", "In our tests against measurement (in arXiv:1505.05245 and arXiv:2007.11150), r²SCAN put the d states of Zn and Cd 1.6 to 3.2 eV too high.", "Energies are from the Fermi level, and states are counted down to −12 eV, or −17 for Yb 5d, Zn 3d, As 4s and As 4p. A shell may have gaps between its marks, so its centre is a mean and needn't be a level. Weight in a distant band can pull a mark far out, and the centre too.", "Densities of states are of both spins, and are converged to about 5%, except beside narrow peaks and in dips. Those at the Fermi level are averaged over about 0.1 eV, so beside a steep edge they take in its tail.", "The rest of the states lies in shells that aren't named, such as most elements' outer s, or in no orbital, as between the atoms. Most metals' empty p shells aren't projected on, so their neighbours' counts and shares take in part of that weight.", "The d shell of Yb is wide enough to take in part of the neighbours' states, so its weight in the filled states and at the Fermi level can be too high.", "These states are calculated without spin–orbit coupling, which would split Yb 4f.", "The remaining notes are on the crystal's structure and ground state.", "r²SCAN binds trivalent Yb too weakly, by about 0.6 eV for each Yb atom beyond its usual error, and divalent YbCl₂ by 0.4, in our tests against measurement."], "caution": "The crystal's structure or ground state is in some doubt; see the notes after the results.", "structure": {"cell": {"a": 4.155, "c": 6.818}, "sites": [["Yb", "1a", 0, 0, 0], ["Zn", "2d", "1/3", "2/3", 0.365], ["As", "2d", "1/3", "2/3", 0.7444]], "relaxed_in": "r²SCAN", "starting_structure": "a calculated one from the Materials Project"}, "values": {"filled_shells": {"Yb 5d": {"electrons_per_atom": 1.9, "centre_eV": null, "lower_mark_eV": null, "upper_mark_eV": -2.0}, "Yb 4f": {"electrons_per_atom": 13.9, "centre_eV": -0.28, "lower_mark_eV": -0.3, "upper_mark_eV": -0.2}, "Zn 3d": {"electrons_per_atom": 10.0, "centre_eV": -8.35, "lower_mark_eV": -8.6, "upper_mark_eV": -8.0}, "As 4s": {"electrons_per_atom": 1.6, "centre_eV": -12.08, "lower_mark_eV": -12.9, "upper_mark_eV": -7.7}, "As 4p": {"electrons_per_atom": 4.4, "centre_eV": -3.84, "lower_mark_eV": -6.8, "upper_mark_eV": -2.1}}, "states_at_the_fermi_level_per_eV_per_atom": 0.14, "mean_states_per_eV_per_atom_in_ranges_from_the_fermi_level": {"−1.5 to 0 eV": 1.88, "−0.3 to 0 eV": 6.84, "0 to 0.3 eV": 0.072, "0 to 1.5 eV": 0.27}, "shares_at_the_fermi_level_percent": {"Yb 4f": 75, "As 4p": 10, "Yb 5d": 7, "As 4s": 1, "Zn 3d": 1, "the rest": 7}, "states_at_the_fermi_level_per_eV_per_atom_of_its_element": {"Yb 5d": 0.049, "Yb 4f": 0.52, "Zn 3d": 0.002, "As 4s": 0.002, "As 4p": 0.034}}, "ground_state": {"method": "r²SCAN", "program": "our DFT code", "energy_above_hull_meV_per_atom": 0, "magnetic_order": "none"}, "notes_on_the_results": {"notes": ["Part of Yb 5d lies far down, among the s bands, which pull its lower mark down to −12.4 eV, and can pull its centre too, which comes out at −5.78 eV, so neither is given as a value.", "Within 1.5 eV of the Fermi level the density of states, per eV and atom and averaged over about 0.1 eV, is highest (13.19) at −0.30 eV. It stays above half of that from −0.38 to −0.18 eV. Unaveraged, it is under 0.002, as in a gap or a very light band, from about −1.20 to −0.45 eV.", "The remaining notes are on the crystal's structure and ground state.", "r²SCAN puts ytterbium's filled 4f states too high, which often closes a gap. In that functional the crystal's electrons nearly fill whole bands, so the real one may well be a semiconductor.", "Spin–orbit coupling takes the ground state's density of states at the Fermi level from 0.14 to 1.52 per eV per atom. So large a change may come from a sharp peak, and is then unreliable."]}, "run_times": {"this_property": ["Our DFT code, r²SCAN single point with density of states (5 atoms, 500 k-points, 3,240-point k-mesh for the density of states): 28 s on 4 vCPUs (AMD EPYC)."]}}